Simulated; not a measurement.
{"formula": "Rb2TeF7", "space_group": "C2/c", "property": "relaxed structure and formation energy", "method": {"name": "r²SCAN", "program": "dft", "known_error": "On oxides and halides in our tests, it missed measured formation enthalpies by 0.07 eV per atom and volumes by 1% on average. Its competing phases and elements may have used any of our builds. Put on one zero, their energies agreed within 0.13 meV per atom in nine of ten, but about one magnetic run in fifty ended in another state."}, "notes": ["The values with spin–orbit coupling rest on a further run, with no atom moved and the spins started along c. All the others leave it out.", "The hull is built from a list of measured and predicted phases of these elements, in the same method. Most of those were relaxed by a learned potential and then loosely by DFT, which in a few left the potential's cell as it was.", "A label such as F1 counts that element's sites, in the structure's order.", "The formation energy is relative to bcc Rb, trigonal Te and F₂ molecules.", "r²SCAN can choose the wrong magnetic order, or give one to a crystal that really has none."], "caution": "Some of these results are doubtful; see the notes after them.", "values": {"formation_energy_eV_per_atom": -2.505, "energy_above_hull_meV_per_atom": 43, "cohesive_energy_eV_per_atom": 3.5, "band_gap_eV": 0.68, "gap_is_direct": false, "least_direct_gap_eV": 0.76, "density_g_per_cm3": 4.18, "volume_Å3_per_atom": 17.14, "magnetic_order": "antiferromagnetic", "kind_of_order_is_decided_in_this_method": true, "net_moment_μB_per_formula_unit": 0.0, "formation_energy_with_spin_orbit_eV_per_atom": -2.496, "band_gap_with_spin_orbit_eV": 0.68, "dimensions_of_bonding": 3, "is_polar": false, "nearest_neighbours_Å": {"Te–F": 1.99, "Rb–F": 2.78}, "neighbours": {"Rb": "10 F at 2.78 to 3.63 Å [2 more F at 3.81 to 3.87 Å]", "Te": "7 F at 1.99 to 2.10 Å", "F1": "1 Te at 2.01 Å and 2 Rb at 2.78 Å", "F2": "1 Te at 1.99 Å and 2 Rb at 2.80 and 2.94 Å", "F3": "1 Te at 2.10 Å and 3 Rb (1 at 2.80, 1 at 2.90 and 1 at 3.56 Å)", "F4": "1 Te at 2.00 Å and 3 Rb (1 at 2.90, 1 at 2.92 and 1 at 3.20 Å)"}, "shortest_distances_of_other_pairs_Å": {"Rb–Te": 3.91}, "lowest_mixture_of_other_formulas": [{"formula": "Rb2TeF8", "space_group": "Imm2", "share_of_atoms": 0.55, "formation_energy_eV_per_atom": -2.472, "structure_is_by_analogy": true}, {"formula": "RbTeF5", "space_group": "Pnma", "share_of_atoms": 0.35, "formation_energy_eV_per_atom": -2.576, "structure_is_from": "the Materials Project"}, {"formula": "RbF", "space_group": "Fm-3m", "share_of_atoms": 0.1, "formation_energy_eV_per_atom": -2.87, "structure_is_from": "the Materials Project"}], "energy_above_that_mixture_meV_per_atom": 43}, "structure": {"cell": {"a": 14.412, "b": 6.815, "c": 9.241, "beta": 130.95}, "sites": [["Rb", "8f", 0.1743, 0.0338, 0.2527], ["Te", "4e", 0, 0.5611, 0.25], ["F", "4e", 0, 0.8558, 0.25], ["F", "8f", 0.0779, 0.3663, 0.0172], ["F", "8f", 0.1081, 0.3138, 0.4084], ["F", "8f", 0.1595, 0.3771, 0.8166]], "relaxed_in": "r²SCAN", "before_relaxation": {"source": "a calculated one from the Alexandria database", "space_group": "C2/c", "cell": {"a": 14.413, "b": 7.239, "c": 10.123, "beta": 130.09}, "sites": [["Rb", "8f", 0.1846, 0.0736, 0.2749], ["Te", "4e", 0, 0.6112, 0.25], ["F", "4e", 0, 0.8931, 0.25], ["F", "8f", 0.0935, 0.3402, 0.0034], ["F", "8f", 0.1141, 0.379, 0.3668], ["F", "8f", 0.1433, 0.3236, 0.7644]]}}, "notes_on_the_results": {"notes": ["DFT reaches this structure both by itself and after a learned potential has taken the relaxation's first steps. No distortion of lower symmetry was looked for, except any that an order of spins or orbitals brings, so the crystal may be unstable against one.", "The crystal's relaxation moved far from the starting structure.", "Another structure of this formula, one from Alexandria in space group C2/c too, is level with the crystal, and has nearly the same volume.", "The band gap is indirect, from a point near k = (0.07, 0.62, −0.03) to Γ. The least direct gap lies at the zone-boundary point k = (1, 0, −0.5). Here k is in the reciprocal axes of the conventional cell.", "Where a spin is spread over several atoms, as here, the gap in r²SCAN was typically about half of HSE06's in our tests.", "By the formula's charges, its Te has a partly filled s shell, so in the real crystal those ions may split into two valences, and have no moments. In our tests the lowest forms of BaBiO₃, SrBiO₃ and BiO₂ had two Bi sites and no moments."]}, "run_times": {"relaxation_and_ground_state": ["The learned potential PET-MAD, first guess at the structure, which DFT may not use (20 atoms): 17 s on 4 vCPUs (AMD EPYC).", "r²SCAN single point, 23 runs: from 11 s (20 atoms, 24 k-points, spin-polarised) to 88 s (20 atoms, 135 k-points, spin-polarised) on 4 vCPUs, summing to 12 min.", "r²SCAN relaxation (20 atoms, 60 k-points, spin-polarised, 8 steps): 22 s on 16 vCPUs (Intel Xeon).", "r²SCAN relaxation, 3 runs (20 atoms, spin-polarised): from 23 s (36 k-points, 2 steps) to 2.6 min (45 k-points, 10 steps) on 4 vCPUs (Intel Xeon), summing to 4.2 min.", "r²SCAN relaxation (20 atoms, 60 k-points, spin-polarised, 2 steps): 3 s on one H100 GPU.", "r²SCAN single point with band energies (20 atoms, 135 k-points, bands at 116 k-points, spin-polarised): 36 s on 16 vCPUs (AMD EPYC).", "r²SCAN single point with band energies, 2 runs (20 atoms, spin-polarised): 59 s (45 k-points, bands at 12 k-points) and 2.5 min (135 k-points, bands at 68 k-points) on 4 vCPUs (Intel Xeon 6975P-C).", "r²SCAN+SOC single point with band energies (20 atoms, 45 k-points, bands at 12 k-points): 1.9 min on 4 vCPUs (Intel Xeon 6975P-C).", "Together these used 1.7 vCPU-hours and 3 s of an H100."]}}